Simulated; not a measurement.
{"formula": "PrCdTl", "space_group": "P6_3/mmc", "property": "phonon spectrum", "method": {"name": "harmonic phonons by finite displacements in r²SCAN", "program": "Our DFT code for the forces and phonopy 4.13 for the interpolation, with our own scripts for the force constants and sums", "known_error": "In our tests of r²SCAN, 11 of 136 crystals with a measured structure had an imaginary mode, and in 7 crystals whose lowest mode was at 20i to 73i cm⁻¹, VASP's lay within 9 cm⁻¹ of it."}, "notes": ["The force constants are from frozen waves at 8 distinct wavevectors, on a superlattice that is at least 15 Å across.", "The electrons are smeared by 0.15 eV, which weakens any anomaly that comes from the Fermi surface.", "The zone's boundary is listed only where a wave doubles the cell.", "The k-points can move a metal's low modes far: in our tests a denser mesh raised one by half in one metal, and made a large imaginary one real in another.", "The spectrum is that of this magnetic state, and weak moments that the real metal lacks could hide an instability.", "The dispersion's lines are in the reciprocal axes of the conventional cell, and run from Γ up to the wave that doubles the primitive cell. A point with * is interpolated, which is least sure for the lowest branches, and can make a real mode imaginary.", "A negative frequency is an imaginary one.", "The vibrations are calculated without spin–orbit coupling, which can shift them with such heavy atoms.", "Our tests of these vibrations against measurement had no crystal with a partly filled 4f shell in the core.", "The remaining notes are on the crystal's structure and ground state.", "A real form can lie above another if it is made at high pressure or temperature. DFT can also misrank two forms, as r²SCAN puts rutile above anatase, and hcp Co above bcc.", "Pr is calculated as trivalent, with its 4f electrons held in the core, so their moment and levels are left out. Its PAW file is pslibrary's, regenerated with an added f projector that was set by agreement with VASP.", "The ground state's values with spin–orbit coupling are our DFT code's without it, plus the changes that VASP finds in r²SCAN, since our DFT code can't add it with our PAW files that hold 4f electrons in the core."], "caution": "Some of these results are doubtful; see the notes after them.", "structure": {"cell": {"a": 4.972, "c": 7.659}, "sites": [["Pr", "2a", 0, 0, 0], ["Cd", "2c", "1/3", "2/3", 0.25], ["Tl", "2d", "1/3", "2/3", 0.75]], "relaxed_in": "r²SCAN", "starting_structure": "a calculated one from the Materials Project"}, "values": {"has_imaginary_modes": true, "most_imaginary_frequency_cm-1": -76, "most_imaginary_at": "Γ", "highest_frequency_cm-1": 154, "optical_frequencies_at_gamma_cm-1": [-76, 26, 47, 59, 59, 85, 87, 87, 102, 102, 128, 142, 142, 142, 142], "frequencies_at_zone_boundary_cm-1": {"M": [-47, -30, 37, 45, 55, 55, 67, 78, 79, 80, 86, 89, 89, 106, 126, 140, 143, 150], "A": [-12, -12, 41, 41, 41, 41, 43, 43, 98, 98, 98, 98, 101, 101, 143, 143, 143, 143], "L": [22, 22, 32, 32, 56, 56, 76, 76, 77, 77, 84, 84, 101, 101, 134, 134, 147, 147]}, "dispersion_cm-1": {"(ζ, 0, 0)": {"ζ = 0": [-76, 0, 0, 0, 26, 47, 59, 59, 85, 87, 87, 102, 102, 128, 142, 142, 142, 142], "ζ = 1/8*": [-73, 20, 20, 22, 34, 43, 60, 62, 84, 85, 87, 97, 99, 125, 140, 142, 143, 144], "ζ = 1/4*": [-64, 6, 35, 35, 38, 59, 64, 69, 82, 84, 85, 85, 90, 115, 138, 141, 142, 147], "ζ = 3/8*": [-54, -22, 35, 43, 50, 57, 72, 79, 80, 82, 82, 85, 88, 105, 132, 140, 143, 150], "ζ = 1/2": [-47, -30, 37, 45, 55, 55, 67, 78, 79, 80, 86, 89, 89, 106, 126, 140, 143, 150]}, "(ζ, ζ, 0)": {"ζ = 0": [-76, 0, 0, 0, 26, 47, 59, 59, 85, 87, 87, 102, 102, 128, 142, 142, 142, 142], "ζ = 1/6": [-61, -12, 34, 38, 41, 59, 72, 73, 81, 82, 82, 86, 87, 113, 133, 142, 146, 146], "ζ = 1/4*": [-48, -26, 36, 44, 53, 58, 70, 72, 79, 85, 85, 88, 97, 104, 126, 136, 145, 151], "ζ = 1/3": [-37, -37, 42, 42, 57, 58, 66, 66, 79, 88, 88, 93, 101, 101, 128, 128, 143, 154], "ζ = 1/2": [-47, -30, 37, 45, 55, 55, 67, 78, 79, 80, 86, 89, 89, 106, 126, 140, 143, 150]}, "(0, 0, ζ)": {"ζ = 0": [-76, 0, 0, 0, 26, 47, 59, 59, 85, 87, 87, 102, 102, 128, 142, 142, 142, 142], "ζ = 1/8*": [-72, 12, 12, 14, 28, 47, 58, 58, 85, 88, 88, 102, 102, 126, 142, 142, 142, 142], "ζ = 1/4*": [-60, 23, 23, 27, 31, 46, 54, 54, 88, 91, 91, 101, 101, 120, 142, 142, 143, 143], "ζ = 3/8*": [-41, 27, 32, 32, 37, 45, 48, 48, 93, 94, 94, 100, 100, 111, 143, 143, 143, 143], "ζ = 1/2": [-12, -12, 41, 41, 41, 41, 43, 43, 98, 98, 98, 98, 101, 101, 143, 143, 143, 143]}}, "density_of_states": {"bin_width_cm-1": 10, "percent_of_modes": [1, 2, 3, 8, 5, 9, 3, 10, 17, 6, 5, 1, 2, 7, 13, 1], "percent_imaginary": 7.0}, "mean_frequency_cm-1": null, "zero_point_energy_meV_per_atom": null, "vibrational_entropy_J_per_K_mol_atoms": null, "isochoric_heat_capacity_J_per_K_mol_atoms": null}, "ground_state": {"method": "r²SCAN", "program": "our DFT code", "energy_above_hull_meV_per_atom": 53, "magnetic_order_without_4f_moments": "ferromagnetic", "kind_of_order_is_decided_in_this_method": false}, "notes_on_the_results": {"notes": ["The imaginary modes weren't calculated again with more k-points, although too few can make one where the bands are steep.", "There are imaginary modes at 6 of the 8 wavevectors that were calculated. The lowest calculated mode is 76i cm⁻¹ at Γ. It has 57% of its kinetic energy on Cd and 42% on Tl, and moves the atoms mostly along c. Cd moves furthest. So in r²SCAN the crystal would distort at 0 K, but that functional can invent such a mode in a magnetic metal. In our test it gave a stable ferromagnet (hcp Co) a mode of about 250i cm⁻¹ in two codes, where PBEsol has a real one at 266 cm⁻¹.", "The sums over the modes don't count as values, since they need every mode to be real. With every imaginary mode, which is 7.0% of all, taken as a real one of the same size, the sums over the zone give a mean frequency of 82 cm⁻¹, a zero-point energy of 15.2 meV per atom, and at 298 K an entropy of 52.1 and a heat capacity of 24.5 J/(K·mol of atoms).", "The forces are those of its calculated ferromagnetic order at 0 K.", "The remaining notes are on the crystal's structure and ground state.", "The crystal lies 53 meV per atom above another structure of this formula, one from OQMD in space group P6_3mc.", "DFT often gives a metal weak moments, outside its 4f shells, that the real one lacks, so this one's may not be real. In the real crystal, ordered 4f spins can induce such weak moments, and set their order."]}, "run_times": {"this_property": ["Our DFT code, r²SCAN single point (6 atoms, 864 k-points, spin-polarised): 51 s on 4 vCPUs (Intel Xeon).", "Our DFT code, r²SCAN single point, 19 runs (spin-polarised): from 2.3 min (6 atoms, 864 k-points) to 15 min (18 atoms, 288 k-points) on 16 vCPUs (Intel Xeon), summing to 2.3 h.", "Our DFT code, r²SCAN single point, 7 runs (36 atoms, 144 k-points, spin-polarised): 9.6 to 17 min each on 32 vCPUs (Intel Xeon), summing to 95 min.", "phonopy, phonon spectrum and thermal properties from given force constants (6 atoms): 2 s on 4 vCPUs (AMD EPYC).", "phonopy, phonon density of states from given force constants (6 atoms): 1 s on 4 vCPUs (AMD EPYC).", "phonopy, phonon dispersion from given force constants (6 atoms): 1 s on 4 vCPUs (AMD EPYC).", "Together these used 87 vCPU-hours."]}}